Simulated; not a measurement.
{"formula": "Cs2KMn3Cl9", "space_group": "R3m", "property": "band gap", "method": {"name": "HSE06, without phonons or spin–orbit coupling", "program": "dft"}, "notes": ["Whether the gap is direct is judged in the zone of the magnetic cell, which is twice as large as the crystal's primitive cell and folds its bands.", "Excitations within a partly filled d shell can absorb light far below this gap.", "The remaining notes are on the crystal's structure and ground state.", "r²SCAN+U+rVV10 can choose the wrong magnetic order, or give one to a crystal that really has none."], "values": {"band_gap_eV": 5.3, "gap_type": "direct", "least_direct_gap_eV": 5.3, "sizes_of_the_largest_moments_within_atomic_spheres_μB": {"Mn": 4.47}}, "structure": {"cell": {"a": 7.159, "c": 27.101}, "sites": [["Cs", "3a", 0, 0, 0], ["Cs", "3a", 0, 0, 0.2202], ["K", "3a", 0, 0, 0.4452], ["Mn", "3a", 0, 0, 0.6057], ["Mn", "3a", 0, 0, 0.7201], ["Mn", "3a", 0, 0, 0.8347], ["Cl", "9b", 0.1617, 0.8383, 0.7769], ["Cl", "9b", 0.1649, 0.8351, 0.5521], ["Cl", "9b", 0.1715, 0.8285, 0.3301]], "relaxed_in": "r²SCAN+U+rVV10 (U = 1.7 eV on Mn)", "starting_structure": "a calculated one, made by putting other elements into a structure from the Materials Project or the Crystallography Open Database and relaxing it with the learned potential PET-OMat"}, "ground_state": {"method": "r²SCAN+U+rVV10", "program": "dft", "energy_above_hull_meV_per_atom": 14, "band_gap_eV": 4.42, "magnetic_order": "antiferromagnetic"}, "notes_on_the_results": {"on_the_method": {"known_error": "We have no test on such salts of divalent manganese, and in our tests on ten ionic halides without moments, to which it gave 4 to 6 eV, HSE06 was 1.1 to 2.6 eV narrower than the measured band gap."}}, "run_times": {"this_property": ["HSE06 single point with band energies (30 atoms, 16 k-points, bands at 2 k-points, spin-polarised): 2.0 min on 32 vCPUs (Intel Xeon)."]}}